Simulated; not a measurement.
{"material": "amorphous SiO₂/largely crystalline HfO₂ with an oxide layer of 50% Na and 50% Nb", "family": "dipole layers between amorphous silica and largely crystalline hafnia", "design": {"dopant": "Na", "codopant": "Nb", "share": 50}, "added_cations_1e14_per_cm2": {"Na": 3.63, "Nb": 3.63}, "method": "Learned potentials made this structure. NEP89 quenched the two films, and PET-MAD relaxed them, and then, with every mass set to 25 u, melted the middle of the stack at 5000 K, held it at 3200 K for 4.5 ps, cooled it to 1400 K in 9 ps and then to 100 K, and relaxed it. r²SCAN at 500 eV (PAW, Γ point, dipole correction) then relaxed it for up to 12 steps, towards 0.12 eV/Å. Atoms tagged 0 stayed where the potentials put them, and those tagged 2 moved as one body. The undoped stacks' and crystalline oxides' values were calculated beforehand in the DFT code, with the same PAW files. A threshold shift is the vacuum step of a blank, which is the same stack with a layer of HfO₂, less this stack's.", "check_against_measurements": "This method missed its check: for six elements, differences between mean shifts were 0.32 V off, where 0.25 was allowed and predicting no change gives 0.44. That supports a large change's direction, and not its size. The other quantities are unchecked. No measured shift was compared for Na. No measured shift was compared for Nb.", "limits": "There is no silicon channel, gate metal or fixed charge, and the layer was put at the interface by hand. The potentials have no explicit long-range electrostatics. PET-MAD's energies favour large dipoles more than r²SCAN's do, so it probably exaggerates differences between layers. The slab's free faces can set its gap. The melt's height is fixed by an assumed volume for each oxide, which the added thickness mostly repeats.", "note": "This is one small glass. Its step scatters from glass to glass by 0.6 to 1.2 V, depending on the layer, so only the mean of many is a prediction. A state's shares are as the DFT code divides it among the atoms, and another division would give other shares.", "zero_of_the_shifts": "The blank only adds HfO₂ to HfO₂, which should shift nothing, yet its vacuum step lies 0.26 ± 0.05 V from that of the stack with no layer, for an unknown cause. So the zero of these shifts is unsure by about that much, and those from the blank were mostly more negative than the measured ones.", "threshold_shift_of_all_cells_V": {"mean": -1.181, "standard_error": 0.086, "cells": 126, "mean_from_the_stack_with_no_layer": -0.92}, "r2SCAN": {"vacuum_step_hafnia_less_silica_eV": -0.185, "slab_gap_eV": 3.425, "highest_filled_state_shares": {"O": 0.95, "Si": 0.0, "Hf": 0.05, "Na": 0.0, "Nb": 0.0}, "lowest_empty_state_shares": {"O": 0.33, "Si": 0.0, "Hf": 0.05, "Na": 0.0, "Nb": 0.61}, "threshold_shift_V": -1.198, "largest_force_left_eV_per_angstrom": 0.083, "dopants": {"Na": {"effective_coordination_number": 3.8, "oxygen_bond_angstrom": 2.362, "share_of_its_oxygens_on_Si": 0.54, "share_of_its_oxygens_on_Hf": 0.23}, "Nb": {"effective_coordination_number": 4.34, "oxygen_bond_angstrom": 1.906, "share_of_its_oxygens_on_Si": 0.12, "share_of_its_oxygens_on_Hf": 0.69}}, "Si_O_Si_bridges": 45, "oxygens_on_one_Si": 6, "O_O_bonds": 0}, "structure_from_the_learned_potentials": {"cell_angstrom": [10.5, 10.5, 29.0], "elements": "O O O O O O O O Si O Si O O O Si O Si O O Si O Si O O Si Si Si O O O Si O O O Si O Si O O O Si O O O O O O O O Si Si Si Si O Si O O O O Si O O Si O Si O Si O O O Si Si Hf O O Hf Hf O O O O Hf O O O O O Hf O Hf O O O O Hf O O Hf O Hf O Hf O O O O O O Hf O O O O Hf Hf Hf O Hf O O Hf O O O Hf O Hf O O O Hf Hf O O Hf O Hf O O O Hf O Hf O O Na O Na O Na O O Nb Nb Nb O O Na O O O Nb O O", "tags": "00101010110110110010100000011110010101010110100010100010111100111010101121212222121221211112112121121212221122221211212211212212212211211112121111111111111111111111", "positions_angstrom": [[5.346, 7.885, 5.51], [6.791, 5.822, 5.91], [8.392, 10.237, 10.451], [0.037, 2.566, 6.725], [5.837, 6.017, 12.623], [3.437, 4.273, 8.144], [7.418, 8.045, 12.442], [1.665, 0.792, 5.757], [4.12, 9.453, 11.254], [4.793, 0.416, 11.408], [1.586, 2.216, 6.52], [7.17, 4.675, 9.852], [1.763, 0.037, 9.534], [2.336, 8.826, 7.256], [8.361, 0.949, 9.318], [1.594, 2.742, 9.986], [7.77, 0.373, 6.358], [4.191, 5.452, 5.886], [8.401, 3.948, 11.97], [1.474, 7.513, 7.732], [5.88, 2.957, 11.705], [8.383, 5.905, 6.18], [7.542, 0.557, 7.954], [5.347, 9.317, 7.706], [9.937, 8.491, 5.969], [5.214, 8.133, 8.82], [2.143, 9.734, 5.895], [9.348, 6.538, 11.666], [4.942, 8.485, 12.25], [4.084, 8.876, 9.734], [0.806, 1.31, 9.941], [5.153, 6.782, 7.905], [8.458, 3.424, 8.045], [1.319, 2.536, 18.101], [2.932, 2.97, 8.959], [3.391, 2.332, 12.441], [5.375, 6.476, 6.308], [7.974, 9.384, 15.041], [8.534, 5.994, 7.805], [2.518, 9.24, 11.567], [9.028, 3.075, 6.547], [7.674, 2.114, 10.159], [9.807, 4.821, 9.872], [8.937, 9.77, 6.059], [0.091, 8.866, 10.447], [9.098, 7.178, 5.433], [3.725, 9.862, 5.454], [1.899, 6.135, 6.952], [9.952, 1.25, 9.027], [8.52, 4.809, 8.915], [5.749, 5.754, 14.31], [2.922, 4.879, 6.714], [5.168, 9.394, 6.077], [10.449, 7.977, 7.424], [9.752, 9.938, 11.287], [0.84, 8.941, 5.19], [6.137, 7.553, 10.127], [0.423, 4.411, 12.339], [0.158, 0.841, 11.454], [9.719, 4.938, 11.522], [6.382, 10.398, 5.644], [2.355, 1.893, 7.906], [1.662, 9.01, 10.144], [4.19, 2.474, 9.82], [7.221, 3.449, 10.952], [8.192, 1.866, 5.85], [4.509, 2.092, 11.39], [2.261, 3.598, 5.922], [1.845, 7.596, 9.315], [8.988, 4.465, 5.695], [8.963, 7.656, 12.754], [6.09, 7.401, 11.786], [3.894, 2.452, 23.384], [8.85, 1.039, 19.004], [2.605, 4.205, 23.754], [5.509, 7.758, 18.403], [1.228, 4.204, 22.285], [0.106, 9.454, 21.988], [7.886, 5.947, 21.794], [7.881, 9.449, 21.793], [10.121, 4.819, 16.556], [3.891, 9.452, 23.385], [3.373, 3.859, 16.248], [5.359, 5.953, 21.987], [5.045, 7.702, 23.806], [6.638, 4.27, 20.193], [2.632, 9.452, 21.802], [5.219, 2.919, 16.245], [0.449, 0.716, 16.573], [0.193, 4.363, 18.536], [5.578, 1.052, 15.453], [7.85, 7.701, 23.746], [6.91, 6.668, 15.005], [6.907, 7.751, 20.096], [1.228, 7.705, 22.286], [4.132, 6.412, 17.793], [2.6, 0.702, 23.756], [3.053, 9.519, 19.749], [1.583, 7.624, 20.097], [3.896, 5.952, 23.382], [1.325, 0.762, 20.163], [6.48, 4.204, 22.279], [1.39, 7.366, 16.388], [10.291, 7.705, 23.81], [5.047, 4.203, 23.807], [2.602, 7.705, 23.758], [3.772, 1.566, 17.238], [1.367, 4.164, 20.193], [9.139, 9.452, 23.377], [2.636, 5.956, 21.801], [0.109, 2.455, 21.988], [5.355, 9.454, 21.989], [1.497, 2.382, 14.658], [9.141, 2.453, 23.378], [7.894, 9.667, 19.637], [0.206, 0.43, 18.557], [5.042, 0.704, 23.809], [2.848, 2.457, 19.702], [7.849, 0.705, 23.742], [10.289, 0.703, 23.806], [3.016, 5.824, 16.202], [6.414, 2.77, 17.759], [7.852, 4.206, 23.755], [9.8, 6.209, 19.136], [6.472, 0.704, 22.277], [7.883, 2.461, 21.794], [0.535, 7.687, 18.326], [0.112, 5.955, 21.993], [10.294, 4.202, 23.808], [1.716, 5.737, 18.152], [1.226, 0.704, 22.284], [9.141, 5.951, 23.38], [7.18, 9.073, 17.856], [1.527, 5.523, 14.735], [6.475, 7.704, 22.276], [4.178, 7.704, 19.968], [3.062, 5.908, 19.692], [3.861, 0.818, 19.964], [4.431, 9.543, 18.173], [2.634, 2.45, 21.802], [7.862, 5.78, 19.566], [5.356, 2.454, 21.989], [7.366, 2.492, 19.458], [8.871, 3.848, 19.115], [9.402, 7.58, 16.772], [2.399, 4.119, 13.213], [9.773, 9.15, 19.083], [10.119, 2.631, 13.353], [9.409, 6.996, 14.148], [6.504, 10.173, 13.549], [2.881, 0.011, 15.429], [5.452, 8.678, 16.049], [7.628, 8.075, 16.126], [1.97, 1.727, 16.235], [4.491, 10.277, 16.362], [9.588, 9.189, 12.702], [3.902, 4.11, 19.576], [2.195, 0.627, 13.21], [6.939, 6.365, 17.922], [5.889, 4.212, 14.828], [1.687, 9.457, 18.241], [0.046, 6.283, 15.508], [6.647, 0.671, 20.161], [4.281, 6.264, 14.767]]}, "structure_after_r2SCAN": {"cell_angstrom": [10.5, 10.5, 29.0], "elements": "O O O O O O O O Si O Si O O O Si O Si O O Si O Si O O Si Si Si O O O Si O O O Si O Si O O O Si O O O O O O O O Si Si Si Si O Si O O O O Si O O Si O Si O Si O O O Si Si Hf O O Hf Hf O O O O Hf O O O O O Hf O Hf O O O O Hf O O Hf O Hf O Hf O O O O O O Hf O O O O Hf Hf Hf O Hf O O Hf O O O Hf O Hf O O O Hf Hf O O Hf O Hf O O O Hf O Hf O O Na O Na O Na O O Nb Nb Nb O O Na O O O Nb O O", "tags": "00101010110110110010100000011110010101010110100010100010111100111010101121212222121221211112112121121212221122221211212211212212212211211112121111111111111111111111", "positions_angstrom": [[5.346, 7.885, 5.51], [6.791, 5.822, 5.91], [8.341, 10.291, 10.45], [0.037, 2.566, 6.725], [5.726, 6.154, 12.619], [3.437, 4.273, 8.144], [7.286, 8.232, 12.415], [1.665, 0.792, 5.757], [4.002, 9.524, 11.215], [4.629, 0.503, 11.452], [1.586, 2.216, 6.52], [7.137, 4.687, 9.808], [1.67, 0.03, 9.439], [2.336, 8.826, 7.256], [8.315, 0.998, 9.328], [1.577, 2.744, 9.96], [7.77, 0.373, 6.358], [4.191, 5.452, 5.886], [8.289, 4.036, 11.983], [1.474, 7.513, 7.732], [5.824, 2.998, 11.725], [8.383, 5.905, 6.18], [7.542, 0.557, 7.954], [5.347, 9.317, 7.706], [9.937, 8.491, 5.969], [5.214, 8.133, 8.82], [2.143, 9.734, 5.895], [9.108, 6.618, 11.589], [4.827, 8.581, 12.222], [4.075, 8.923, 9.705], [0.76, 1.326, 9.902], [5.153, 6.782, 7.905], [8.458, 3.424, 8.045], [0.956, 2.96, 18.049], [2.932, 2.97, 8.959], [3.298, 2.534, 12.452], [5.375, 6.476, 6.308], [7.618, 9.668, 15.012], [8.534, 5.994, 7.805], [2.412, 9.271, 11.501], [9.028, 3.075, 6.547], [7.596, 2.152, 10.158], [9.774, 4.834, 9.907], [8.937, 9.77, 6.059], [-0.008, 8.876, 10.391], [9.098, 7.178, 5.433], [3.725, 9.862, 5.454], [1.899, 6.135, 6.952], [9.893, 1.318, 9.013], [8.52, 4.809, 8.915], [5.528, 6.008, 14.299], [2.922, 4.879, 6.714], [5.168, 9.394, 6.077], [10.449, 7.977, 7.424], [9.704, 9.971, 11.265], [0.84, 8.941, 5.19], [6.103, 7.584, 10.125], [0.27, 4.639, 12.454], [0.15, 0.834, 11.396], [9.588, 5.035, 11.543], [6.382, 10.398, 5.644], [2.355, 1.893, 7.906], [1.561, 9.028, 10.104], [4.178, 2.503, 9.834], [7.151, 3.492, 10.948], [8.192, 1.866, 5.85], [4.419, 2.186, 11.432], [2.261, 3.598, 5.922], [1.811, 7.599, 9.316], [8.988, 4.465, 5.695], [8.8, 7.748, 12.692], [5.989, 7.52, 11.779], [3.458, 2.951, 23.352], [8.444, 1.511, 19.004], [2.169, 4.704, 23.722], [5.105, 8.234, 18.41], [0.792, 4.703, 22.253], [-0.33, 9.953, 21.956], [7.45, 6.446, 21.762], [7.444, 9.948, 21.761], [9.764, 5.134, 16.475], [3.454, 9.951, 23.353], [3.205, 4.342, 16.304], [4.923, 6.452, 21.955], [4.608, 8.201, 23.774], [6.235, 4.764, 20.153], [2.196, 9.951, 21.77], [4.905, 3.236, 16.206], [-0.026, 1.148, 16.525], [-0.204, 4.819, 18.493], [5.245, 1.333, 15.412], [7.414, 8.2, 23.714], [6.622, 6.982, 15.011], [6.496, 8.238, 20.072], [0.791, 8.204, 22.254], [3.75, 6.87, 17.823], [2.163, 1.201, 23.724], [2.648, 10.019, 19.727], [1.162, 8.111, 20.05], [3.46, 6.451, 23.35], [0.894, 1.254, 20.141], [6.043, 4.703, 22.248], [1.087, 7.844, 16.347], [9.855, 8.204, 23.778], [4.61, 4.702, 23.775], [2.166, 8.204, 23.726], [3.408, 1.922, 17.126], [0.927, 4.632, 20.157], [8.703, 9.951, 23.345], [2.2, 6.455, 21.769], [-0.328, 2.953, 21.956], [4.919, 9.953, 21.958], [1.278, 2.803, 14.692], [8.705, 2.952, 23.346], [7.486, 10.155, 19.603], [-0.216, 0.909, 18.536], [4.606, 1.202, 23.777], [2.415, 2.956, 19.7], [7.413, 1.204, 23.71], [9.853, 1.202, 23.774], [2.777, 6.249, 16.16], [6.054, 3.174, 17.739], [7.416, 4.704, 23.723], [9.419, 6.669, 19.071], [6.036, 1.203, 22.245], [7.447, 2.96, 21.762], [0.157, 8.173, 18.271], [-0.325, 6.454, 21.961], [9.857, 4.701, 23.776], [1.314, 6.193, 18.096], [0.79, 1.203, 22.252], [8.704, 6.45, 23.348], [6.79, 9.539, 17.822], [1.259, 5.86, 14.794], [6.039, 8.203, 22.244], [3.758, 8.203, 19.968], [2.639, 6.401, 19.667], [3.438, 1.319, 19.918], [4.047, 10.007, 18.152], [2.198, 2.949, 21.77], [7.482, 6.259, 19.546], [4.92, 2.953, 21.957], [6.978, 2.974, 19.467], [8.471, 4.332, 19.085], [9.066, 7.939, 16.708], [2.279, 4.379, 13.248], [9.364, 9.621, 19.019], [9.741, 3.714, 14.215], [9.146, 7.059, 14.091], [6.22, 10.402, 13.467], [2.477, 0.313, 15.4], [5.048, 8.973, 16.074], [7.242, 8.417, 16.157], [1.597, 2.007, 16.232], [4.116, 10.612, 16.303], [9.539, 9.219, 12.673], [3.472, 4.607, 19.609], [1.789, 1.067, 13.166], [6.579, 6.862, 17.894], [5.689, 4.476, 14.807], [1.297, 9.969, 18.202], [-0.221, 6.669, 15.548], [6.232, 1.152, 20.129], [4.042, 6.534, 14.673]]}, "run_times": ["melt and quench of 2 cells with the learned potential PET-MAD, 64 runs (164 atoms): 2,143 to 8,063 s each on 4 vCPUs (AMD EPYC, Intel Xeon).", "r²SCAN relaxation, 127 runs (164 atoms): 98 to 1,112 s each on 16 vCPUs (AMD EPYC, Intel Xeon).", "HSE06 single point, 3 runs (164 atoms): 463 to 929 s each on 16 vCPUs (AMD EPYC, Intel Xeon)."]}